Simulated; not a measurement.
{"material": "Pbcn FeAl₃Si₂(001) on P6₃/mmc AuSn(10-10)", "family": "joints between two conductors", "design": {"substrate": "AuSn", "film": "FeAl3Si2", "fit": 1}, "method": "One abrupt interface between two stoichiometric slabs in vacuum, at 0 K, with the film strained to the substrate. Indices are on the axes of each space group's standard setting. Each crystal was relaxed beforehand in r²SCAN+rVV10 in VASP. The learned potential PET-MAD ranked its faces and endings, and with D3 chose the arrangement, and but for magnetic metals and some other magnets set the film's thinning and inner displacements and each slab's far face, which DFT holds as they are. r²SCAN+rVV10 in our DFT code (PAW, 480 eV, dipole correction) relaxed up to 6 Å on each side of the interface, and the same atoms of each slab alone, for up to three pairs of endings. The values are those of the pair with the highest work of separation less the cost of its two cuts, which is the potential's less what the bare slabs gain in DFT.", "check_against_measurements": {"summary": "The works were compared with published values for 30 pairs. The 6 pairs of solid elements, whose values rest on estimated surface energies, were 0.27 J/m² off (root mean square), but the 24 of a metal on a carbide, nitride or boride, mostly measured as liquid drops and then raised by 28% (the median by which the solid metals' calculated surface energies exceed their liquids' measured surface tensions), were 1.3 J/m² too high on average, and their differences hardly beat predicting none (1.15 against 1.26 J/m²). The work functions of 41 faces, nearly all of elements, were 0.31 eV off, and 0.11 eV too low on average. Works between other compounds, and the distance, are unchecked. About a fifth of the library was added after this comparison: most of its magnets, ordered alloys and semimetals, every crystal of over 24 atoms, and those with Pr, Nd or a noble gas.", "properties": {"work of separation": {"bar": "missed, with an error in a change of 1.18 J/m², against a bar of 0.45 and 1.44 for predicting no change", "least_change_taken_as_resolved": "1.45 J/m²"}, "contact potential": {"bar": "missed, with an error in a change of 0.41 eV, against a bar of 0.30 and 0.82 for predicting no change", "least_change_taken_as_resolved": "0.45 eV"}}}, "warnings": ["Nothing tests how far the two crystals would react in time, or whether this interface could be grown. Other faces, endings or oxygen contents can give very different values."], "caution": "Some of these results are doubtful; see the notes after them.", "substrate": {"formula": "AuSn", "space_group": "P6_3/mmc", "lattice_lengths_A": [4.334, 4.334, 5.586], "face": "(10-10)", "cells_in_the_ending": 1, "outer_planes_before_relaxing": "Sn, Au₂ at 1.3 Å, Sn at 2.5 Å", "on_the_relaxed_bare_face": "each element's outermost atom lies at a depth of 0.0 Å for Sn and 1.2 Å for Au", "bare_work_function_eV": 4.37}, "film": {"formula": "FeAl3Si2", "space_group": "Pbcn", "lattice_lengths_A": [6.012, 6.014, 9.382], "face": "(001)", "cells_in_the_ending": 1, "outer_planes_before_relaxing": "Al₂, Al₂Si₂ at 1.4 Å, Fe₂ at 2.3 Å", "on_the_relaxed_bare_face": "each element's outermost atom lies at a depth of 0.0 Å for Al, 1.5 Å for Si and 2.4 Å for Fe", "note": "The lattice lengths are the unstrained crystal's, and the bare levels the strained film's.", "bare_work_function_eV": 4.57}, "fit": "4 cells of FeAl₃Si₂(001) on 6 of AuSn(10-10), with [110] along [1-210], in 145.3 Å² and 240 atoms; the film is strained by +1.9% and −1.5% in the plane and +0.1% along its normal", "values": {"work_of_separation_J_per_m2": 2.22, "shortest_distance_across_A": 2.49, "contact_potential_eV": 0.2}, "standard_errors": {}, "definitions": {"work_of_separation_J_per_m2": "The energy to part the interface into two relaxed slabs, with the film still strained.", "shortest_distance_across_A": "The shortest distance between an atom of the substrate and one of the film.", "contact_potential_eV": "The film's work function less the substrate's, on the bare faces that join."}, "search": ["the learned potential PET-MAD, with D3's dispersion, relaxed 30 placings of 3 pairs of endings, and has a work of separation of 2.41 J/m² for this one", "AuSn ends, before relaxing and in one cell of its face, in Sn, Au₂ at 1.3 Å, Sn at 2.5 Å", "FeAl₃Si₂ ends, before relaxing and in one cell of its face, in Al₂, Al₂Si₂ at 1.4 Å, Fe₂ at 2.3 Å"], "other_endings": ["in the same DFT with FeAl₃Si₂ ending in Al, Al₂Si₂ at 1.4 Å, Fe₂ at 2.3 Å (the cut goes through a plane of Al₂, and leaves it partly filled, with Al), which ranks 0.50 J/m² behind: contact potential +0.32 eV and work of separation 1.78 J/m², with a bare work function of 4.69 eV for FeAl₃Si₂ and Al–Au nearest across (its joined cell's furthest atom, of Au, moved 2.34 Å; less sure, for a rearranged joined cell and the start of a reaction or of mixing)", "in the same DFT with FeAl₃Si₂ ending in Al₂Si₂, Fe₂ at 1.1 Å, Al₂Si₂ at 2.0 Å, which ranks 0.69 J/m² behind: contact potential −0.05 eV and work of separation 1.54 J/m², with a bare work function of 4.32 eV for FeAl₃Si₂ and Al–Au nearest across (its joined cell's furthest atom, of Au, moved 2.84 Å; less sure, for a rearranged joined cell)"], "bonding": "shortest distance across 2.49 Å (Si–Au, the film's atom first); contacts within 1.17 times their covalent radii and 0.7 Å of both atoms' shortest: Si–Au 0.7 per nm² at 2.49 Å, Al–Au 12.4 per nm² at 2.50–2.91 Å, Al–Sn 7.6 per nm² at 2.74–2.95 Å, Si–Sn 0.7 per nm² at 2.84 Å", "structure": {"cell_A": [[8.669, 0.0, 0.0], [0.0, 16.757, 0.0], [0.0, 0.0, 40.96]], "symbols": "Sn Au Au Sn Sn Au Au Sn Sn Au Au Sn Sn Au Au Sn Sn Au Au Sn Sn Au Au Sn Sn Au Au Sn Sn Au Au Sn Sn Au Au Sn Sn Au Au Sn Sn Au Au Sn Sn Au Au Sn Sn Au Au Sn Sn Au Au Sn Sn Au Au Sn Sn Au Au Sn Sn Au Au Sn Sn Au Au Sn Sn Au Au Sn Sn Au Au Sn Sn Au Au Sn Sn Au Au Sn Sn Au Au Sn Sn Au Au Sn Al Al Si Si Fe Fe Si Si Al Al Al Al Al Al Si Si Fe Fe Si Si Al Al Al Al Al Al Si Si Fe Fe Si Si Al Al Al Al Al Al Si Si Fe Fe Si Si Al Al Al Al Al Al Si Si Fe Fe Si Si Al Al Al Al Al Al Si Si Fe Fe Si Si Al Al Al Al Al Al Si Si Fe Fe Si Si Al Al Al Al Al Al Si Si Fe Fe Si Si Al Al Al Al Al Al Si Si Fe Fe Si Si Al Al Al Al Al Al Si Si Fe Fe Si Si Al Al Al Al Al Al Si Si Fe Fe Si Si Al Al Al Al Al Al Si Si Fe Fe Si Si Al Al Al Al", "substrate_atoms": 96, "positions_from_the_learned_potential_A": [[0.02, 1.4, 6.74], [2.18, 16.75, 7.89], [2.19, 2.8, 7.89], [4.35, 4.19, 9.0], [2.17, 1.4, 10.38], [0.0, 0.0, 11.54], [0.0, 2.79, 11.54], [2.17, 4.19, 12.79], [0.0, 1.4, 14.04], [2.17, 16.74, 15.25], [2.14, 2.77, 15.28], [4.29, 4.18, 16.47], [2.17, 1.4, 17.8], [8.62, 0.01, 18.82], [0.33, 2.39, 20.26], [2.84, 4.31, 19.1], [0.02, 6.98, 6.74], [2.18, 5.58, 7.89], [2.19, 8.39, 7.89], [4.35, 9.77, 9.0], [2.17, 6.98, 10.38], [0.0, 5.59, 11.54], [0.0, 8.38, 11.54], [2.17, 9.77, 12.79], [0.0, 6.98, 14.04], [2.17, 5.61, 15.24], [2.16, 8.41, 15.23], [4.35, 9.83, 16.49], [2.15, 7.07, 17.72], [0.23, 5.37, 19.09], [8.6, 8.3, 18.98], [2.19, 9.71, 20.31], [0.02, 12.57, 6.74], [2.18, 11.16, 7.89], [2.19, 13.97, 7.89], [4.35, 15.36, 9.0], [2.17, 12.57, 10.38], [0.0, 11.17, 11.54], [0.0, 13.96, 11.54], [2.17, 15.36, 12.79], [0.0, 12.57, 14.04], [2.16, 11.17, 15.26], [2.18, 13.97, 15.28], [4.36, 15.35, 16.55], [2.21, 12.54, 17.73], [0.11, 11.16, 19.05], [0.05, 13.91, 19.04], [2.2, 15.34, 20.07], [4.35, 1.4, 6.74], [6.52, 16.75, 7.89], [6.52, 2.8, 7.89], [0.02, 4.19, 9.0], [6.5, 1.4, 10.38], [4.33, 0.0, 11.54], [4.33, 2.79, 11.54], [6.5, 4.19, 12.79], [4.33, 1.4, 14.04], [6.51, 0.0, 15.24], [6.51, 2.78, 15.37], [0.01, 4.24, 16.5], [6.47, 1.44, 17.86], [4.36, 0.09, 18.92], [3.11, 1.98, 20.72], [6.61, 3.83, 19.68], [4.35, 6.98, 6.74], [6.52, 5.58, 7.89], [6.52, 8.39, 7.89], [0.02, 9.77, 9.0], [6.5, 6.98, 10.38], [4.33, 5.59, 11.54], [4.33, 8.38, 11.54], [6.5, 9.77, 12.79], [4.33, 6.98, 14.04], [6.48, 5.59, 15.3], [6.5, 8.37, 15.28], [0.0, 9.76, 16.55], [6.55, 6.82, 17.85], [4.93, 6.05, 20.18], [4.35, 8.36, 18.82], [6.59, 9.98, 20.29], [4.35, 12.57, 6.74], [6.52, 11.16, 7.89], [6.52, 13.97, 7.89], [0.02, 15.36, 9.0], [6.5, 12.57, 10.38], [4.33, 11.17, 11.54], [4.33, 13.96, 11.54], [6.5, 15.36, 12.79], [4.33, 12.57, 14.04], [6.52, 11.16, 15.26], [6.49, 13.97, 15.27], [8.67, 15.3, 16.49], [6.52, 12.55, 17.75], [4.32, 11.15, 19.07], [4.33, 13.91, 19.06], [6.54, 15.1, 20.26], [6.64, 15.85, 34.22], [5.38, 2.0, 34.19], [2.3, 0.7, 33.96], [3.63, 14.58, 33.91], [0.15, 16.7, 33.16], [4.44, 16.66, 33.16], [6.57, 0.65, 32.25], [3.7, 2.05, 32.3], [2.21, 15.79, 32.07], [5.43, 14.64, 32.1], [0.03, 0.0, 30.84], [4.37, 16.75, 30.84], [6.52, 0.95, 29.58], [3.38, 2.11, 29.55], [2.18, 16.08, 29.4], [5.11, 14.69, 29.38], [4.32, 12.61, 28.5], [4.33, 0.05, 28.5], [6.51, 16.08, 27.6], [5.11, 2.12, 27.62], [2.18, 0.94, 27.41], [3.38, 14.68, 27.44], [4.38, 0.0, 26.17], [0.04, 16.72, 26.16], [6.57, 15.75, 24.92], [5.5, 2.09, 24.96], [2.24, 0.64, 24.73], [3.68, 14.6, 24.7], [0.14, 16.68, 23.8], [4.49, 16.68, 23.85], [6.65, 0.76, 23.09], [3.69, 2.01, 23.17], [2.31, 15.84, 22.75], [5.36, 14.57, 22.8], [8.52, 0.09, 21.42], [4.74, 0.18, 21.47], [6.64, 7.47, 34.22], [5.38, 10.38, 34.19], [2.3, 9.08, 33.96], [3.63, 6.2, 33.91], [0.15, 8.33, 33.16], [4.44, 8.28, 33.16], [6.57, 9.02, 32.25], [3.7, 10.43, 32.3], [2.21, 7.41, 32.07], [5.43, 6.27, 32.1], [0.03, 8.38, 30.84], [4.37, 8.37, 30.84], [6.52, 9.32, 29.58], [3.38, 10.49, 29.55], [2.18, 7.7, 29.4], [5.11, 6.31, 29.38], [4.32, 4.23, 28.5], [4.33, 8.42, 28.5], [6.51, 7.7, 27.6], [5.11, 10.5, 27.62], [2.18, 9.32, 27.41], [3.38, 6.3, 27.44], [4.37, 8.41, 26.16], [0.02, 8.36, 26.16], [6.53, 7.38, 24.97], [5.45, 10.44, 24.87], [2.25, 9.02, 24.73], [3.75, 6.24, 24.73], [0.1, 8.28, 23.82], [4.5, 8.31, 23.81], [6.64, 9.0, 22.99], [3.67, 10.36, 23.03], [2.31, 7.45, 22.74], [5.4, 6.16, 22.76], [8.62, 7.75, 21.41], [4.52, 8.29, 21.41], [2.31, 3.28, 34.22], [1.05, 6.19, 34.19], [6.64, 4.89, 33.96], [7.96, 2.01, 33.91], [4.49, 4.14, 33.16], [0.11, 4.09, 33.16], [2.24, 4.83, 32.25], [8.03, 6.24, 32.3], [6.55, 3.22, 32.07], [1.1, 2.08, 32.1], [4.36, 4.19, 30.84], [0.03, 4.18, 30.84], [2.18, 5.14, 29.58], [7.71, 6.3, 29.55], [6.51, 3.51, 29.4], [0.77, 2.12, 29.38], [8.66, 0.04, 28.5], [8.66, 4.23, 28.5], [2.18, 3.51, 27.6], [0.77, 6.31, 27.62], [6.52, 5.13, 27.41], [7.72, 2.11, 27.44], [0.04, 4.2, 26.18], [4.35, 4.16, 26.19], [2.21, 3.2, 24.96], [1.13, 6.26, 24.94], [6.58, 4.77, 24.77], [8.09, 2.06, 24.71], [4.48, 4.09, 23.88], [0.17, 4.13, 23.87], [2.37, 4.9, 23.09], [7.94, 6.15, 23.19], [6.74, 3.28, 22.66], [1.06, 2.11, 22.73], [4.35, 4.01, 21.51], [0.41, 4.65, 21.49], [2.31, 11.66, 34.22], [1.05, 14.57, 34.19], [6.64, 13.27, 33.96], [7.96, 10.39, 33.91], [4.49, 12.51, 33.16], [0.11, 12.47, 33.16], [2.24, 13.21, 32.25], [8.03, 14.62, 32.3], [6.55, 11.6, 32.07], [1.1, 10.45, 32.1], [4.36, 12.57, 30.84], [0.03, 12.56, 30.84], [2.18, 13.51, 29.58], [7.71, 14.68, 29.55], [6.51, 11.89, 29.4], [0.77, 10.5, 29.38], [8.66, 8.42, 28.5], [8.66, 12.61, 28.5], [2.18, 11.89, 27.6], [0.77, 14.69, 27.62], [6.52, 13.51, 27.41], [7.72, 10.49, 27.44], [0.05, 12.56, 26.14], [4.37, 12.54, 26.14], [2.23, 11.62, 24.87], [1.11, 14.62, 24.87], [6.59, 13.19, 24.71], [8.01, 10.42, 24.69], [4.46, 12.47, 23.75], [0.13, 12.49, 23.74], [2.28, 13.24, 22.9], [8.01, 14.59, 23.01], [6.63, 11.64, 22.69], [1.01, 10.33, 22.79], [4.15, 12.45, 21.3], [0.31, 12.61, 21.29]], "relaxed_positions_A": [[0.02, 1.4, 6.74], [2.18, 16.75, 7.89], [2.19, 2.8, 7.89], [4.35, 4.19, 9.0], [2.17, 1.4, 10.38], [0.0, 0.0, 11.54], [0.0, 2.79, 11.54], [2.17, 4.19, 12.79], [0.0, 1.4, 14.04], [2.17, 16.75, 15.28], [2.17, 2.78, 15.27], [4.3, 4.19, 16.55], [2.12, 1.45, 17.82], [8.6, -0.04, 18.81], [0.38, 2.31, 20.25], [2.78, 4.33, 19.16], [0.02, 6.98, 6.74], [2.18, 5.58, 7.89], [2.19, 8.39, 7.89], [4.35, 9.77, 9.0], [2.17, 6.98, 10.38], [0.0, 5.59, 11.54], [0.0, 8.38, 11.54], [2.17, 9.77, 12.79], [0.0, 6.98, 14.04], [2.19, 5.61, 15.28], [2.15, 8.4, 15.22], [4.35, 9.84, 16.47], [2.18, 7.07, 17.73], [0.16, 5.38, 19.08], [8.63, 8.3, 18.95], [2.21, 9.72, 20.34], [0.02, 12.57, 6.74], [2.18, 11.16, 7.89], [2.19, 13.97, 7.89], [4.35, 15.36, 9.0], [2.17, 12.57, 10.38], [0.0, 11.17, 11.54], [0.0, 13.96, 11.54], [2.17, 15.36, 12.79], [0.0, 12.57, 14.04], [2.15, 11.16, 15.28], [2.2, 13.98, 15.3], [4.36, 15.35, 16.55], [2.21, 12.54, 17.7], [0.12, 11.13, 19.07], [0.05, 13.86, 19.04], [2.2, 15.27, 20.1], [4.35, 1.4, 6.74], [6.52, 16.75, 7.89], [6.52, 2.8, 7.89], [0.02, 4.19, 9.0], [6.5, 1.4, 10.38], [4.33, 0.0, 11.54], [4.33, 2.79, 11.54], [6.5, 4.19, 12.79], [4.33, 1.4, 14.04], [6.51, 0.0, 15.24], [6.5, 2.77, 15.39], [0.02, 4.22, 16.52], [6.46, 1.47, 17.88], [4.33, 0.07, 18.9], [3.16, 1.97, 20.74], [6.61, 3.76, 19.78], [4.35, 6.98, 6.74], [6.52, 5.58, 7.89], [6.52, 8.39, 7.89], [0.02, 9.77, 9.0], [6.5, 6.98, 10.38], [4.33, 5.59, 11.54], [4.33, 8.38, 11.54], [6.5, 9.77, 12.79], [4.33, 6.98, 14.04], [6.49, 5.57, 15.28], [6.51, 8.35, 15.31], [-0.0, 9.75, 16.54], [6.54, 6.8, 17.83], [4.97, 6.09, 20.18], [4.4, 8.39, 18.8], [6.6, 9.95, 20.32], [4.35, 12.57, 6.74], [6.52, 11.16, 7.89], [6.52, 13.97, 7.89], [0.02, 15.36, 9.0], [6.5, 12.57, 10.38], [4.33, 11.17, 11.54], [4.33, 13.96, 11.54], [6.5, 15.36, 12.79], [4.33, 12.57, 14.04], [6.53, 11.15, 15.26], [6.49, 13.98, 15.28], [8.66, 15.28, 16.48], [6.52, 12.53, 17.72], [4.32, 11.16, 19.08], [4.36, 13.9, 19.04], [6.56, 15.04, 20.32], [6.66, 15.85, 34.27], [5.4, 2.0, 34.24], [2.32, 0.7, 34.01], [3.65, 14.58, 33.96], [0.17, 16.7, 33.21], [4.46, 16.66, 33.21], [6.59, 0.64, 32.3], [3.71, 2.05, 32.35], [2.23, 15.79, 32.12], [5.45, 14.64, 32.15], [0.05, 0.0, 30.89], [4.38, 16.75, 30.89], [6.53, 0.95, 29.63], [3.4, 2.11, 29.6], [2.19, 16.08, 29.45], [5.12, 14.68, 29.43], [4.34, 12.61, 28.55], [4.34, 0.04, 28.55], [6.53, 16.08, 27.65], [5.12, 2.12, 27.67], [2.2, 0.94, 27.46], [3.4, 14.68, 27.49], [4.39, -0.01, 26.21], [0.06, 16.73, 26.2], [6.58, 15.79, 24.95], [5.48, 2.08, 24.98], [2.26, 0.65, 24.76], [3.66, 14.6, 24.75], [0.14, 16.68, 23.81], [4.49, 16.69, 23.88], [6.66, 0.79, 23.08], [3.67, 2.0, 23.18], [2.32, 15.86, 22.77], [5.33, 14.57, 22.85], [8.55, 0.05, 21.42], [4.74, 0.16, 21.48], [6.66, 7.47, 34.27], [5.4, 10.38, 34.24], [2.32, 9.08, 34.01], [3.65, 6.2, 33.96], [0.17, 8.33, 33.21], [4.46, 8.28, 33.21], [6.59, 9.02, 32.3], [3.71, 10.43, 32.35], [2.23, 7.41, 32.12], [5.45, 6.26, 32.15], [0.05, 8.38, 30.89], [4.38, 8.37, 30.89], [6.53, 9.32, 29.63], [3.4, 10.49, 29.6], [2.19, 7.7, 29.45], [5.12, 6.31, 29.43], [4.34, 4.23, 28.55], [4.34, 8.42, 28.55], [6.53, 7.7, 27.65], [5.12, 10.5, 27.67], [2.2, 9.32, 27.46], [3.4, 6.3, 27.49], [4.39, 8.4, 26.2], [0.04, 8.37, 26.2], [6.56, 7.39, 24.98], [5.44, 10.45, 24.9], [2.26, 9.04, 24.76], [3.75, 6.25, 24.75], [0.1, 8.28, 23.85], [4.5, 8.32, 23.84], [6.66, 9.05, 23.01], [3.66, 10.37, 23.05], [2.3, 7.46, 22.78], [5.4, 6.17, 22.78], [8.6, 7.76, 21.4], [4.49, 8.29, 21.41], [2.33, 3.28, 34.27], [1.06, 6.19, 34.24], [6.66, 4.89, 34.01], [7.98, 2.01, 33.96], [4.5, 4.14, 33.21], [0.13, 4.09, 33.21], [2.25, 4.83, 32.3], [8.05, 6.24, 32.35], [6.56, 3.22, 32.12], [1.12, 2.08, 32.15], [4.38, 4.19, 30.89], [0.05, 4.18, 30.89], [2.2, 5.13, 29.63], [7.73, 6.3, 29.6], [6.53, 3.51, 29.45], [0.79, 2.12, 29.43], [8.67, 0.04, 28.55], [8.68, 4.23, 28.55], [2.19, 3.51, 27.65], [0.79, 6.31, 27.67], [6.53, 5.13, 27.46], [7.73, 2.11, 27.49], [0.06, 4.19, 26.22], [4.37, 4.17, 26.23], [2.24, 3.22, 24.97], [1.1, 6.26, 24.95], [6.58, 4.78, 24.81], [8.09, 2.05, 24.73], [4.46, 4.1, 23.9], [0.17, 4.13, 23.89], [2.35, 4.93, 23.09], [7.91, 6.15, 23.16], [6.72, 3.31, 22.7], [1.06, 2.1, 22.74], [4.34, 4.05, 21.52], [0.36, 4.57, 21.47], [2.33, 11.66, 34.27], [1.06, 14.57, 34.24], [6.66, 13.27, 34.01], [7.98, 10.39, 33.96], [4.5, 12.51, 33.21], [0.13, 12.47, 33.21], [2.25, 13.21, 32.3], [8.05, 14.62, 32.35], [6.56, 11.6, 32.12], [1.12, 10.45, 32.15], [4.38, 12.57, 30.89], [0.05, 12.56, 30.89], [2.2, 13.51, 29.63], [7.73, 14.68, 29.6], [6.53, 11.89, 29.45], [0.79, 10.5, 29.43], [8.67, 8.42, 28.55], [8.68, 12.61, 28.55], [2.19, 11.89, 27.65], [0.79, 14.68, 27.67], [6.53, 13.51, 27.46], [7.73, 10.49, 27.49], [0.06, 12.57, 26.18], [4.39, 12.55, 26.18], [2.25, 11.66, 24.88], [1.1, 14.61, 24.88], [6.6, 13.2, 24.74], [8.0, 10.43, 24.73], [4.45, 12.48, 23.78], [0.12, 12.5, 23.77], [2.29, 13.27, 22.87], [7.97, 14.58, 23.04], [6.63, 11.67, 22.71], [1.0, 10.34, 22.83], [4.18, 12.45, 21.31], [0.3, 12.58, 21.3]], "largest_force_eV_per_A": 0.026}, "notes_on_the_results": {"warnings": ["The joined cell has rearranged, moving an atom of Au in AuSn by 2.2 Å, and another search could end elsewhere."]}, "run_times": ["structure search with the learned potential PET-MAD and D3 (240 atoms): 465 s on 16 vCPUs (Intel Xeon).", "r²SCAN+rVV10 relaxation of a slab in our DFT code, 7 runs (96 to 240 atoms): 115 to 1,108 s each on 16 vCPUs (AMD EPYC, Intel Xeon).", "r²SCAN+rVV10 single point of a slab in our DFT code, 6 runs (96 to 240 atoms): 72 to 771 s each on 16 vCPUs (AMD EPYC).", "r²SCAN+rVV10 single point of a slab in our DFT code (240 atoms): 300 s on 60 vCPUs (Intel Xeon)."]}